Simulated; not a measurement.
{"formula": "MgTiO3", "space_group": "R3c", "property": "elastic stiffness", "method": {"name": "r²SCAN, from the stresses under strains of about 1% with the atoms relaxed, at 0 K", "program": "dft", "known_error": "In our tests of r²SCAN on semiconductors and insulators without moments, the bulk modulus was typically 6% from the measured one (167 crystals), and the shear modulus 4%, mostly too high (57)."}, "notes": ["The constants are the independent ones, in Voigt's notation, with x along a and y in the plane of a and b.", "The first three moduli are a polycrystal's, as Hill's means of Reuss's and Voigt's bounds, and they give the sound speeds and the Debye temperature. The hydrostatic bulk modulus is a single crystal's, in the limit of zero pressure. The minimum conductivity is Cahill's estimate of what vibrations alone would carry in the same solid fully disordered, at high temperature, and isn't the crystal's.", "An elastically stable crystal can still have unstable vibrations.", "The remaining notes are on the crystal's structure and ground state.", "In a wide-gap oxide of Ti, V, Nb, Ta, Mo or W, the gap in r²SCAN is typically 0 to 15% below the measured edge of absorption, by our tests."], "caution": "The crystal's structure or ground state is in some doubt; see the notes after the results.", "structure": {"cell": {"a": 5.069, "c": 13.743}, "sites": [["Mg", "6a", 0, 0, 0], ["Ti", "6a", 0, 0, 0.2141], ["O", "18b", 0.0425, 0.3465, 0.2734]], "relaxed_in": "r²SCAN", "starting_structure": "a calculated one from the Materials Cloud three-dimensional crystals database, as copied in the data set Massive Atomic Diversity"}, "values": {"bulk_modulus_GPa": 176, "shear_modulus_GPa": 89.7, "young_modulus_GPa": 230, "poisson_ratio": 0.28, "elastically_stable": true, "elastic_constants_GPa": {"C11": 333, "C12": 129, "C13": 97.0, "C33": 280, "C44": 77.6, "C14": 21.5}, "density_g_per_cm3": 3.92, "hydrostatic_bulk_modulus_GPa": 174, "bulk_modulus_bounds_GPa": [174, 177], "shear_modulus_bounds_GPa": [86.5, 92.9], "universal_anisotropy_index": 0.39, "bulk_over_shear_modulus": 1.96, "young_moduli_along_x_y_z_GPa": [258, 258, 239], "linear_compressibilities_along_x_y_z_per_TPa": [1.66, 1.66, 2.42], "longitudinal_sound_speed_km_per_s": 8.68, "transverse_sound_speed_km_per_s": 4.79, "mean_sound_speed_km_per_s": 5.33, "debye_temperature_K": 732, "minimum_lattice_thermal_conductivity_W_per_m_K": 2.2}, "measured": ["Measured on MgTiO3 (R-3): Debye temperature 687 K (from elastic constants, from the density and sound velocities measured by Liebermann).", "Measured on MgTiO3 (R-3): bulk modulus 161 GPa (single crystal, high-pressure single-crystal X-ray diffraction).", "Measured on MgTiO3 (R-3): density 3.91 g/cm³ (single crystal, synthetic crystals, specific gravity).", "Measured on MgTiO3 (R-3): density 3.91 g/cm³ (298 K).", "Measured on MgTiO3 (geikielite, ilmenite type, R-3): density 3.896 g/cm³ (299 K, X-ray diffraction).", "Measured on MgTiO3 (ilmenite structure, R-3): longitudinal speed of sound 8.38 km/s (polycrystal).", "Measured on MgTiO3 (ilmenite structure, R-3): transverse speed of sound 4.49 km/s (polycrystal)."], "ground_state": {"method": "r²SCAN", "program": "dft", "energy_above_hull_meV_per_atom": 21, "magnetic_order": "none"}, "notes_on_the_results": {"notes": ["The remaining notes are on the crystal's structure and ground state.", "The crystal lies 21 meV per atom above another structure of this formula, a measured one (COD 9003758) in space group R-3."]}, "run_times": {"this_property": ["r²SCAN relaxation in a fixed cell for the elastic constants, 4 runs (10 atoms, 6×6×6 k-mesh): from 28 s to 49 s (both of those: 7 steps) on 16 vCPUs (AMD EPYC), summing to 2.5 min."]}}